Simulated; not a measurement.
{"formula": "LaNi", "space_group": "Cmcm", "property": "relaxed structure and ground state", "method": {"name": "B3LYP", "program": "dft", "in_general": "The crystal is relaxed with density functional theory in a plane-wave PAW code, using B3LYP, a hybrid functional that was fitted to molecules, with a fifth of exact exchange, with spin. DFT starts from a learned potential's guess (PET-MAD or PET-OMat) where that lies near the starting structure, and from the starting structure too where the guess goes far. A few collinear magnetic orders are tried wherever a moment survives, and the relaxation keeps the starting symmetry unless such an order lowers it. All this is at 0 K, for perfectly ordered crystals, without zero-point energy, spin–orbit coupling, a Hubbard U or long-range dispersion forces. Here r²SCAN relaxes each crystal first and searches its magnetic orders. B3LYP then relaxes it again on a coarser k-mesh, and its energy is corrected to the usual mesh by the change that r²SCAN shows between the two. In HSE06, where we tested it, that leaves an error of about 2 meV per atom in an insulator, and up to 20 in a metal. Where both functionals give a crystal no moments and a gap of over 0.15 eV, and r²SCAN shows that the coarser mesh displaces its structure, that is corrected in the same way.", "caveats": ["Elemental Ni's magnetic order and energy are in doubt, since its d orbitals have several states. In our tests in HSE06, a ferromagnet of lower symmetry lay 0.05 eV per atom below the cubic one that was compared."]}, "notes": ["B3LYP began from r²SCAN's result, and ran on a coarser k-mesh. Its energy is corrected to the usual mesh by the change that r²SCAN shows between the two, which in a metal leaves it uncertain by 5 to 20 meV per atom.", "Elemental Ni's magnetic order and energy are in doubt, since its d orbitals have several states. In our tests in HSE06, a ferromagnet of lower symmetry lay 0.05 eV per atom below the cubic one that was compared."], "structure": {"cell": {"a": 3.872, "b": 11.282, "c": 4.41}, "sites": [["La", "4c", 0, 0.1309, 0.25], ["Ni", "4c", 0, 0.4195, 0.25]], "relaxed_in": "B3LYP", "starting_structure": "a calculated one from the Materials Project", "before_relaxation": {"space_group": "Cmcm", "cell": {"a": 3.81, "b": 10.904, "c": 4.363}, "sites": [["La", "4c", 0, 0.1335, 0.25], ["Ni", "4c", 0, 0.4272, 0.25]]}}, "values": {"volume_Å3_per_atom": 24.08, "density_g_per_cm3": 6.81, "formation_energy_eV_per_atom": -0.456, "band_gap_eV": 0.0, "magnetic_order": "none"}, "notes_on_the_results": {"notes": ["Relaxed LaNi: space group Cmcm, 4 atoms in the primitive cell, 24.08 Å³ per atom, 6.81 g/cm³", "Neighbours: La has 7 Ni (4 at 2.99, 2 at 3.07 and 1 at 3.26 Å) and 8 La (2 at 3.68, 2 at 3.87 and 4 at 3.98 Å). Ni has 2 Ni at 2.86 Å and 7 La (4 at 2.99, 2 at 3.07 and 1 at 3.26 Å).", "Formation energy: −0.456 eV per atom, from double hcp La (space group P6_3/mmc) and ferromagnetic fcc Ni (space group Fm-3m).", "Magnetism: no moments. No lower state with moments came from a search in r²SCAN, or from a start with high spins in B3LYP.", "r²SCAN had relaxed the crystal to 22.74 Å³ per atom.", "Band gap (B3LYP): none, so it is a metal."]}, "run_times": {"this_calculation": ["r²SCAN single point, 13 runs: from 7 s (4 atoms, 120 k-points, spin-polarised) to 35 s (8 atoms, 192 k-points, spin-polarised, light settings) on 4 vCPUs, summing to 4.0 min.", "r²SCAN relaxation (4 atoms, 400 k-points, 7 steps): 10 s on 4 vCPUs (AMD EPYC 9R45).", "r²SCAN relaxation (4 atoms, 2,352 k-points, 6 steps): 36 s on 16 vCPUs (Intel Xeon).", "B3LYP single point, 3 runs (4 atoms, 288 k-points): from 60 s to 14 min (spin-polarised) on 16 vCPUs, summing to 18 min.", "B3LYP relaxation (4 atoms, 288 k-points, 7 steps): 7.2 min on 16 vCPUs (AMD EPYC).", "Together these used 7.2 vCPU-hours."]}}